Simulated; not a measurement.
{"formula": "Ir3Ga5", "space_group": "P-4n2", "property": "Bader charges", "method": {"name": "r²SCAN, with Bader's analysis of the density", "program": "our DFT code", "known_error": "In our tests on over 100 crystals, our DFT code's and VASP's mean charges of an element differed by 0.01 e in the median, and by about 0.3 e at most, in perchlorates, where our DFT code's match a calculation with all the electrons."}, "notes": ["Sites are numbered by element in the order of the structure's list, and are given only where an element's atoms differ by 0.05 e or more.", "A Bader charge is not an oxidation state: in a salt it's usually smaller, and in an alloy it also counts how the atoms share the space.", "Our own script averages the atoms' charges, and gives any maximum of the density on a bond between two like atoms of a non-metal or metalloid to those atoms.", "Electrons between the atoms, as in an electride, count as an atom's unless the density has a maximum there.", "The values leave out spin–orbit coupling."], "caution": "The crystal's structure or ground state is in some doubt; see the notes after the results.", "structure": {"cell": {"a": 5.828, "c": 14.205}, "sites": [["Ir", "2a", 0, 0, 0], ["Ir", "2c", 0, 0.5, 0.25], ["Ir", "4e", 0, 0, 0.327], ["Ir", "4h", 0, 0.5, 0.5859], ["Ga", "4f", 0.332, 0.168, 0.25], ["Ga", "8i", 0.1494, 0.2721, 0.4468], ["Ga", "8i", 0.1559, 0.8085, 0.153]], "relaxed_in": "r²SCAN", "starting_structure": "a calculated one from the Materials Project"}, "values": {"mean_charges_e": {"Ir": -1.02, "Ga": 0.61}, "charges_of_unlike_sites_e": {"Ir1": -1.03, "Ir2": -0.96, "Ir3": -1.01, "Ir4": -1.04}, "mean_basin_volumes_Å3": {"Ir": 19.8, "Ga": 12.3}}, "ground_state": {"method": "r²SCAN", "program": "our DFT code", "energy_above_hull_meV_per_atom": 0, "magnetic_order": "none"}, "notes_on_the_results": {"notes": ["The remaining notes are on the crystal's structure and ground state.", "The ground state's bands, in r²SCAN, touch or overlap only slightly, and that functional can close a real gap."]}, "run_times": {"this_property": ["Our DFT code, r²SCAN single point with Bader charges (32 atoms, 196 k-points): 2.6 min on 16 vCPUs (Intel Xeon)."]}}